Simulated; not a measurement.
{"formula": "CaGa2Cl8", "space_group": "C2/m", "property": "band gap", "method": {"name": "HSE06, without phonons or spin–orbit coupling, but for the values that name the coupling", "program": "dft"}, "caution": "The crystal's structure or ground state is in some doubt; see the notes after the results.", "values": {"band_gap_eV": 5.63, "gap_type": "direct", "valence_top_at": "Γ", "conduction_bottom_at": "Γ", "least_direct_gap_eV": 5.63, "band_gap_with_spin_orbit_eV": 5.61}, "structure": {"cell": {"a": 12.706, "b": 7.704, "c": 6.299, "beta": 98.7}, "sites": [["Ca", "2a", 0, 0, 0], ["Ga", "4i", 0.1939, 0, 0.6504], ["Cl", "4i", 0.1796, 0, 0.2967], ["Cl", "4i", 0.3601, 0, 0.7723], ["Cl", "8j", 0.1039, 0.2212, 0.7554]], "relaxed_in": "r²SCAN+rVV10", "starting_structure": "a calculated one from the Open Quantum Materials Database"}, "ground_state": {"method": "r²SCAN+rVV10", "program": "dft", "energy_above_hull_meV_per_atom": 20, "band_gap_eV": 4.7, "magnetic_order": "none"}, "notes_on_the_results": {"notes": ["The gap with spin–orbit coupling is HSE06's, less the 0.02 eV that the coupling takes from the gap in r²SCAN on this structure.", "The remaining notes are on the crystal's structure and ground state.", "The crystal lies 20 meV per atom above another structure of this formula, one built by analogy with a form of EuAl₂Cl₈, in space group P2/c."], "on_the_method": {"known_error": "In our tests on ten ionic halides to which it gave 4 to 6 eV, HSE06 was 1.1 to 2.6 eV narrower than the measured band gap."}}, "run_times": {"this_property": ["HSE06 single point with band energies (11 atoms, 3×3×3 k-mesh, bands at 8 k-points): 10 s on 16 vCPUs (AMD EPYC).", "r²SCAN single point, 2 runs (11 atoms): 8 s (30 k-points) and 16 s (126 k-points) on 4 vCPUs (Intel Xeon).", "r²SCAN single point with band energies (11 atoms, 30 k-points, bands at 77 k-points): 13 s on 16 vCPUs (Intel Xeon).", "r²SCAN single point with band energies, 2 runs (11 atoms, 30 k-points): 10 s (bands at 15 k-points) and 15 s (bands at 30 k-points) on 4 vCPUs (Intel Xeon).", "r²SCAN+SOC single point with band energies (11 atoms, 30 k-points, with a search for the band edges over many further k-points): 29 s on 16 vCPUs (Intel Xeon).", "Together these used 17 vCPU-minutes.", "Of these, the runs added for a study of the band edges with spin–orbit coupling (methods run: r²SCAN, r²SCAN+SOC) used 14 vCPU-minutes.", "A calculation may also rest on runs that weren't added for it."]}}